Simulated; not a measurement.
{"material": "amorphous La₅₄Ti₄₆ oxide", "family": "amorphous high-κ oxides", "design": {"base": "La", "second": "Ti", "second_percent": 46, "third": null, "third_percent": 0, "fourth": null, "fourth_percent": 0, "nitrogen": 0}, "nominal_atomic_percent": {"La": 19.78, "O": 63.37, "Ti": 16.85}, "method": "One cell of this glass, which learned potentials quenched from the melt and DFT then relaxed. One cell's values scatter about the glass's. Springs kept the hot anions from pairing. So fast a quench leaves more disorder than a real glass has, and the composition may really crystallise or unmix. VASP then calculated the cells in r²SCAN+rVV10 at one k-point, without spin. A cell counts as relaxed if no force is over 0.15 eV/Å. A learned potential proposes how the ions follow a strain or a field, and directions in which it slides are pinned. That can leave one cell's modulus a fifth too high. The moduli are Voigt's averages, an upper bound. Neighbours are counted within 1.32 times the cation's usual distance to its three nearest anions, and their means are over the cations. The mean bond length averages each kind of bond's median. The formation energy is from the elements' crystals and molecules, whose runs had their own cutoff and k-meshes, with no correction. The electrons' responses are plain r²SCAN's. The spectrum is of independent electrons on a finer mesh, with the empty bands raised by HSE06's shift. Tauc's line is fitted where α is 30,000 to 200,000 per cm, and no gap is given where it ends well below the cells' lowest transitions. The index is at 633 nm, from ε∞ in a finite field, with that spectrum's dispersion.", "check_against_measurements": {"summary": "Against measurements on dense films and bulk glasses of oxides and oxynitrides, this method's mean error, and its root-mean-square error in a change, were: density 1% low and 5% (45 cases); Young's modulus 18% low and 21% (29 cases); index 1% high and 3% (34 cases); dielectric constant κ 3% low and 37% (76 cases); Tauc gap 13% low and 23% (31 cases, and 1 with no value). Over amorphous materials of all sorts, they were 1% high and 2% for 50 bond lengths, and 1% high and 13% for 53 coordination numbers. No formation energy or thermal conductivity was compared.", "properties": {"density": {"bar": "met", "least_change_taken_as_resolved": "12%"}, "Young's modulus": {"bar": "missed, with an error in a change of 21% (23% among films), against a bar of 11% and 64% for predicting no change", "least_change_taken_as_resolved": "26%"}, "refractive index": {"bar": "missed, with an error in a change of 4.1% among films, against a bar of 3.5% and 19% for predicting no change", "least_change_taken_as_resolved": "7%"}, "dielectric constant κ": {"bar": "missed, with an error in a change of 37% (45% among films), against a bar of 15% and 90% for predicting no change", "least_change_taken_as_resolved": "57%"}, "Tauc gap": {"bar": "missed, with an error in a change of 23%, against a bar of 9% and 39% for predicting no change", "least_change_taken_as_resolved": "26%"}, "mean bond length": {"bar": "missed, with an error in a change of 2.7% among films, against a bar of 2% and 22% for predicting no change", "least_change_taken_as_resolved": "4%"}, "mean coordination number": {"bar": "missed, with an error in a change of 13% (15% among films), against a bar of 10% and 69% for predicting no change", "least_change_taken_as_resolved": "17%"}}}, "known_limit": "In the comparison with measurements, five of nine films with much La or Zr had a calculated κ of 1.6 to 1.8 times the measured one, though two of LaLuO₃ had a third too little. So a rise in κ that comes from adding either may not be real.", "atoms_in_the_cell": {"La": 20, "O": 64, "Ti": 17}, "density_g_per_cm3": 5.276, "youngs_modulus_gpa": 98.41, "mean_coordination": 6.432, "mean_bond_length_angstrom": 2.27, "formation_energy_ev_per_atom": -3.597, "bulk_modulus_gpa": 85.589, "shear_modulus_gpa": 37.608, "failures": [], "structure_from_the_learned_potential": {"cubic_cell_side_angstrom": 11.33, "positions_angstrom": {"La": [[4.06, 5.028, 7.59], [3.94, 6.828, 4.046], [1.874, 10.977, 4.48], [9.576, 2.344, 11.128], [6.689, 6.4, 1.496], [3.911, 1.345, 8.408], [4.63, 3.449, 0.269], [3.862, 8.927, 9.326], [7.029, 6.753, 6.388], [1.293, 3.71, 9.882], [7.438, 9.333, 3.641], [8.788, 9.386, 11.157], [10.163, 6.839, 3.274], [4.431, 9.315, 1.385], [9.978, 8.94, 6.478], [0.304, 0.187, 8.208], [1.889, 0.432, 0.495], [1.184, 3.306, 2.496], [4.541, 1.454, 3.269], [8.099, 1.168, 5.346]], "O": [[3.224, 10.956, 2.477], [0.78, 9.829, 6.294], [5.984, 1.585, 1.061], [8.593, 3.877, 9.385], [8.527, 7.877, 1.831], [6.571, 5.126, 8.231], [1.954, 1.159, 6.787], [8.198, 0.598, 11.189], [2.275, 2.261, 4.427], [1.815, 3.963, 7.252], [10.732, 5.08, 10.574], [2.274, 4.692, 0.599], [6.785, 0.373, 3.41], [6.474, 10.406, 0.936], [1.9, 1.294, 9.604], [4.155, 11.097, 5.108], [10.717, 2.359, 8.952], [2.171, 9.142, 0.629], [5.435, 5.321, 5.351], [6.766, 10.436, 5.892], [2.195, 7.065, 10.174], [5.449, 4.144, 2.666], [0.352, 0.825, 2.943], [8.763, 2.092, 2.071], [7.798, 5.464, 3.31], [8.629, 7.767, 4.959], [5.597, 7.986, 10.825], [0.733, 7.445, 7.768], [3.315, 9.019, 7.037], [6.153, 1.979, 9.691], [10.489, 4.932, 7.254], [1.626, 9.774, 9.311], [8.083, 6.896, 10.243], [7.026, 10.334, 9.647], [3.595, 3.591, 9.478], [8.101, 2.762, 7.174], [0.79, 4.426, 4.915], [8.409, 4.539, 0.779], [10.403, 4.472, 2.745], [0.427, 2.392, 0.44], [5.432, 8.186, 5.453], [0.888, 6.955, 1.811], [9.608, 10.744, 4.512], [5.796, 2.513, 4.903], [2.544, 6.357, 6.131], [10.791, 2.265, 6.301], [11.063, 10.514, 0.818], [10.422, 9.377, 8.87], [4.38, 11.158, 10.582], [0.075, 7.089, 5.349], [5.217, 10.556, 7.849], [8.807, 11.142, 7.405], [5.288, 2.991, 7.435], [7.802, 8.528, 7.679], [8.144, 3.304, 4.338], [11.297, 9.197, 3.015], [3.763, 6.853, 1.564], [10.934, 8.08, 11.076], [3.083, 2.23, 1.521], [2.513, 8.575, 4.546], [8.77, 10.592, 2.024], [5.783, 5.322, 10.809], [5.091, 7.137, 8.316], [5.695, 8.031, 2.846]], "Ti": [[6.208, 0.267, 10.74], [6.786, 3.286, 8.391], [7.511, 0.713, 1.759], [8.747, 3.924, 2.685], [0.707, 5.606, 6.246], [1.876, 8.247, 6.242], [2.258, 6.502, 0.612], [10.44, 10.829, 2.811], [9.017, 5.287, 10.507], [6.233, 6.673, 9.724], [7.282, 10.244, 7.787], [1.316, 2.709, 5.964], [4.902, 9.859, 6.119], [0.531, 8.329, 9.391], [9.862, 3.282, 7.624], [0.524, 8.801, 1.177], [6.325, 4.06, 4.265]]}}, "structure_relaxed_by_dft": {"cubic_cell_side_angstrom": 11.326, "positions_angstrom": {"La": [[4.062, 5.029, 7.599], [3.965, 6.846, 4.062], [1.876, 10.974, 4.482], [9.548, 2.336, 11.109], [6.687, 6.402, 1.496], [3.898, 1.353, 8.386], [4.619, 3.464, 0.276], [3.849, 8.928, 9.321], [7.023, 6.767, 6.389], [1.293, 3.703, 9.884], [7.424, 9.332, 3.66], [8.765, 9.374, 11.169], [10.154, 6.819, 3.284], [4.432, 9.309, 1.39], [9.975, 8.944, 6.466], [0.297, 0.202, 8.196], [1.89, 0.408, 0.487], [1.164, 3.275, 2.479], [4.542, 1.465, 3.267], [8.118, 1.166, 5.332]], "O": [[3.239, 10.953, 2.474], [0.787, 9.829, 6.286], [5.987, 1.59, 1.052], [8.576, 3.868, 9.384], [8.534, 7.863, 1.829], [6.581, 5.137, 8.218], [1.945, 1.144, 6.771], [8.203, 0.584, 11.192], [2.272, 2.26, 4.417], [1.821, 3.946, 7.251], [10.726, 5.094, 10.537], [2.274, 4.671, 0.619], [6.774, 0.372, 3.415], [6.464, 10.409, 0.933], [1.91, 1.31, 9.598], [4.15, 11.12, 5.129], [10.699, 2.344, 8.957], [2.165, 9.13, 0.632], [5.429, 5.34, 5.343], [6.774, 10.462, 5.903], [2.232, 7.05, 10.185], [5.448, 4.146, 2.667], [0.375, 0.803, 2.919], [8.756, 2.077, 2.088], [7.81, 5.457, 3.303], [8.628, 7.76, 4.963], [5.595, 7.984, 10.83], [0.725, 7.453, 7.777], [3.324, 9.017, 7.03], [6.153, 1.969, 9.68], [10.495, 4.91, 7.256], [1.626, 9.784, 9.31], [8.083, 6.9, 10.244], [7.031, 10.344, 9.639], [3.605, 3.614, 9.479], [8.086, 2.747, 7.174], [0.773, 4.415, 4.911], [8.414, 4.526, 0.774], [10.4, 4.466, 2.739], [0.404, 2.387, 0.436], [5.459, 8.216, 5.443], [0.876, 6.938, 1.796], [9.624, 10.73, 4.511], [5.795, 2.52, 4.899], [2.538, 6.356, 6.139], [10.78, 2.248, 6.301], [11.046, 10.496, 0.806], [10.419, 9.409, 8.874], [4.371, 11.144, 10.566], [0.071, 7.086, 5.356], [5.217, 10.568, 7.855], [8.826, 11.154, 7.397], [5.285, 2.997, 7.426], [7.812, 8.539, 7.681], [8.144, 3.315, 4.356], [11.278, 9.175, 3.001], [3.765, 6.827, 1.594], [10.915, 8.061, 11.057], [3.082, 2.218, 1.503], [2.505, 8.567, 4.54], [8.756, 10.576, 2.033], [5.806, 5.322, 10.809], [5.083, 7.139, 8.318], [5.701, 8.033, 2.845]], "Ti": [[6.189, 0.272, 10.729], [6.785, 3.288, 8.391], [7.498, 0.704, 1.757], [8.744, 3.915, 2.677], [0.703, 5.597, 6.245], [1.874, 8.246, 6.238], [2.267, 6.484, 0.624], [10.433, 10.815, 2.798], [9.01, 5.287, 10.496], [6.232, 6.68, 9.722], [7.298, 10.261, 7.785], [1.31, 2.705, 5.954], [4.901, 9.876, 6.132], [0.511, 8.349, 9.383], [9.853, 3.264, 7.619], [0.51, 8.779, 1.165], [6.329, 4.064, 4.264]]}}, "run_times": ["melt and quench on the learned potential PET-MAD-S 1.6 (with VASP's single points, to correct its pressure), 6 runs (101 atoms): 7,228 to 13,974 s each on 4 vCPUs (AMD EPYC).", "r²SCAN+rVV10 relaxation in VASP, 6 runs (101 atoms): 634 to 3,073 s each on 16 vCPUs (AMD EPYC, Intel Xeon).", "r²SCAN response to a field in VASP, 4 runs (101 atoms): 1,892 to 6,715 s each on 16 vCPUs (AMD EPYC, Intel Xeon).", "r²SCAN+rVV10 force constants in VASP, 4 runs (101 atoms): 1,545 to 2,763 s each on 16 vCPUs (AMD EPYC).", "r²SCAN+rVV10 elastic constants in VASP, 6 runs (101 atoms): 1,385 to 4,797 s each on 16 vCPUs (AMD EPYC, Intel Xeon).", "HSE06 levels in VASP, 4 runs (101 atoms): 408 to 704 s each on 16 vCPUs (AMD EPYC, Intel Xeon).", "r²SCAN optical spectrum in VASP, 4 runs (101 atoms): 908 to 2,322 s each on 16 vCPUs (AMD EPYC, Intel Xeon)."]}